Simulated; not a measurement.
{"formula": "ZrVI6", "space_group": "P-31m", "property": "band gap", "method": {"name": "HSE06, without phonons or spin–orbit coupling, but for the values that name the coupling", "program": "dft", "known_error": "In our tests on 44 magnetic insulators of 3d metals, HSE06 missed the measured gap, mostly an edge of absorption, by 0.7 eV on average, and was usually too wide."}, "notes": ["Whether the gap is direct is judged in the zone of the magnetic cell, which is twice as large as the crystal's primitive cell and folds its bands.", "HSE06 can hold up moments and open a false gap in a compound that is really a metal, as many with one d electron or a mixed valence are.", "That is with the moments along c, and is only an estimate, since a magnet's band edges may be other states in the two methods.", "The remaining notes are on the crystal's structure and ground state.", "r²SCAN+U+rVV10 can choose the wrong magnetic order, or give one to a crystal that really has none."], "values": {"band_gap_eV": 2.18, "gap_type": "indirect", "least_direct_gap_eV": 2.21, "band_gap_with_spin_orbit_eV": 2.11, "sizes_of_the_largest_moments_within_atomic_spheres_μB": {"V": 2.59}}, "structure": {"cell": {"a": 7.186, "c": 6.756}, "sites": [["Zr", "1a", 0, 0, 0], ["V", "1b", 0, 0, 0.5], ["I", "6k", 0.32, 0, 0.2523]], "relaxed_in": "r²SCAN+U+rVV10 (U = 1 eV on V)", "starting_structure": "a calculated one from the Open Quantum Materials Database"}, "ground_state": {"method": "r²SCAN+U+rVV10", "program": "dft", "energy_above_hull_meV_per_atom": 3, "band_gap_eV": 1.64, "band_gap_with_spin_orbit_eV": 1.57, "magnetic_order": "antiferromagnetic"}, "notes_on_the_results": {"notes": ["The gap with spin–orbit coupling is HSE06's, less the 0.07 eV that the coupling takes from the gap in r²SCAN+U+rVV10 on this structure."]}, "run_times": {"this_property": ["HSE06 single point with band energies (16 atoms, 18 k-points, bands at 2 k-points, spin-polarised): 83 s on 32 vCPUs (Intel Xeon)."]}}